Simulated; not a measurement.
{"formula": "C14H18Br2I2N2", "space_group": "P-1", "property": "spin–orbit splittings at the band edges", "method": {"name": "r²SCAN with spin–orbit coupling", "program": "dft", "known_error": "In our tests on 11 semiconductors with no atom heavier than tellurium, r²SCAN's split-off energies were typically 5% under the measured ones (in Carrier and Wei, arXiv:cond-mat/0403409), while its gaps are usually too narrow, and its spin splittings have had only one test against measurement (Sakano et al., arXiv:1205.3005)."}, "notes": ["The bands, and so the gap, were made self-consistent with spin–orbit coupling, with no atom moved.", "The crystal has an inversion, which with time reversal keeps every level twofold, so no band's spins are split.", "Coordinates of k are in the reciprocal axes of the conventional cell.", "The remaining notes are on the crystal's structure and ground state.", "In a crystal of molecules, the gap in r²SCAN+rVV10 was typically 35 to 45% narrower than by G₀W₀ in our tests.", "With spin–orbit coupling a gap in r²SCAN+rVV10 is usually too narrow, so it needn't be nearer the real one than the gap without."], "values": {"r²SCAN_gap_without_the_coupling_eV": 2.72, "r²SCAN_gap_with_the_coupling_eV": 2.56, "valence_top_at": "zone-boundary point k = (−0.5, 0.5, 0.5)", "conduction_bottom_at": "near k = (0.25, −0.17, 0.33)", "valence_spin_splitting_meV": 0, "valence_spin_splitting_coefficient_α_eV_Å": 0, "conduction_spin_splitting_meV": 0, "conduction_spin_splitting_coefficient_α_eV_Å": 0}, "structure": {"cell": {"a": 7.444, "b": 8.185, "c": 8.649, "alpha": 99.4, "beta": 102.04, "gamma": 114.75}, "sites": [["C", "2i", 0.1278, 0.7127, 0.1642], ["C", "2i", 0.1781, 0.3334, 0.3461], ["C", "2i", 0.1703, 0.8715, 0.3028], ["C", "2i", 0.1978, 0.1717, 0.3896], ["C", "2i", 0.238, 0.8732, 0.4657], ["C", "2i", 0.2692, 0.1784, 0.5535], ["C", "2i", 0.2869, 0.0272, 0.5924], ["H", "2i", 0.035, 0.3576, 0.9122], ["H", "2i", 0.017, 0.2944, 0.2809], ["H", "2i", 0.162, 0.6105, 0.212], ["H", "2i", 0.2227, 0.7622, 0.0842], ["H", "2i", 0.2325, 0.4462, 0.4583], ["H", "2i", 0.2708, 0.3837, 0.265], ["H", "2i", 0.2546, 0.7543, 0.4914], ["H", "2i", 0.3079, 0.3025, 0.6482], ["H", "2i", 0.3399, 0.03, 0.7202], ["N", "2i", 0.1473, 0.0184, 0.2686], ["I", "1a", 0, 0, 0], ["I", "1e", 0.5, 0.5, 0], ["Br", "2i", 0.3702, 0.6833, 0.8054]], "relaxed_in": "r²SCAN+rVV10", "starting_structure": "a measured one from the Crystallography Open Database"}, "ground_state": {"method": "r²SCAN+rVV10", "program": "dft", "energy_above_hull_meV_per_atom": 171, "magnetic_order": "none"}, "notes_on_the_results": {"notes": ["Without the coupling, neither edge is a threefold level that lies clear of the other bands, so no split-off energy is given."]}, "run_times": {"this_property": ["r²SCAN single point, 2 runs (38 atoms): 8 s (3×3×3 k-mesh) and 11 s (100 k-points) on 16 vCPUs.", "r²SCAN single point with band energies, 2 runs (38 atoms, 3×3×3 k-mesh): 8 s (bands at 66 k-points) and 10 s (bands at 94 k-points) on 16 vCPUs (AMD EPYC).", "r²SCAN+SOC single point with band energies (38 atoms, 3×3×3 k-mesh, with a search for the band edges over many further k-points): 22 s on 16 vCPUs (AMD EPYC).", "Together these used 16 vCPU-minutes."]}}